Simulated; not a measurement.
{"material": "amorphous Ta₆₇Ba₃₃ oxide", "nominal_atomic_percent": {"Ba": 10.98, "O": 66.72, "Ta": 22.3}, "how_its_cells_were_made": "The learned potential PET-MAD-S 1.6 cooled 6 melts of about 99 atoms (starting temperature 4200 to 4500 K) at 91 to 99 K/ps, with its pressure corrected to DFT's, to 45% of their starting temperature, and then to 300 K in a few ps. VASP, in r²SCAN+rVV10 without spin, then relaxed each glass's atoms and volume at 0 K. Springs kept the hot anions from pairing. So fast a quench leaves more disorder than a real glass has, and the composition may really crystallise or unmix.", "cell": "Number 6 of 6. One cell's values scatter about the glass's.", "atoms_in_the_cell": {"Ba": 10, "O": 65, "Ta": 22}, "structure": {"method": "A learned potential's quench, last relaxed in r²SCAN+rVV10 by our DFT code.", "cubic_cell_side_angstrom": 11.523, "positions_angstrom": {"Ba": [[5.09, 5.42, 1.15], [10.53, 4.75, 6.88], [3.77, 1.16, 6.61], [4.83, 9.67, 3.18], [0.46, 1.02, 9.72], [8.6, 8.22, 8.92], [2.94, 5.18, 8.88], [11.41, 8.05, 3.95], [9.01, 4.21, 2.47], [0.11, 1.1, 4.56]], "O": [[8.74, 9.26, 4.09], [9.93, 8.21, 1.75], [2.12, 10.07, 5.5], [7.64, 6.49, 1.28], [2.53, 7.31, 4.68], [4.01, 5.26, 3.64], [7.0, 10.59, 9.9], [0.56, 5.44, 10.22], [6.7, 3.11, 1.27], [0.94, 7.91, 0.82], [6.87, 3.91, 9.76], [9.05, 3.41, 11.33], [10.91, 10.41, 8.56], [4.99, 2.73, 4.59], [1.32, 6.0, 2.59], [6.74, 4.86, 4.29], [9.09, 9.87, 11.3], [5.29, 11.46, 8.27], [9.07, 5.43, 9.15], [0.55, 5.68, 5.21], [8.08, 1.47, 9.42], [5.65, 1.57, 10.57], [2.67, 9.94, 1.47], [8.07, 10.45, 7.43], [9.05, 0.43, 5.47], [4.62, 9.14, 6.02], [3.7, 7.26, 7.49], [7.93, 0.88, 0.58], [1.69, 3.44, 3.65], [5.69, 0.5, 2.66], [5.43, 10.44, 0.24], [3.01, 2.45, 8.78], [4.11, 2.87, 2.04], [10.9, 3.32, 9.24], [0.17, 10.47, 2.86], [2.48, 0.75, 2.9], [7.52, 2.3, 3.82], [5.66, 4.08, 7.07], [3.09, 4.54, 5.91], [1.41, 8.56, 7.46], [3.41, 0.02, 9.93], [2.48, 1.59, 0.2], [6.57, 7.66, 3.6], [9.87, 8.34, 6.57], [7.2, 8.22, 6.24], [0.37, 10.56, 0.04], [0.44, 1.55, 1.74], [10.92, 10.34, 5.58], [7.32, 9.48, 1.75], [1.23, 0.42, 7.21], [2.75, 6.4, 11.41], [4.08, 3.87, 10.8], [4.33, 7.85, 1.47], [5.56, 8.92, 8.77], [8.31, 3.27, 7.16], [10.64, 5.34, 0.72], [8.92, 6.58, 3.84], [8.16, 5.74, 6.58], [9.88, 3.02, 4.99], [5.47, 6.4, 5.77], [3.53, 8.94, 10.33], [6.79, 1.29, 6.64], [10.62, 7.83, 10.35], [6.38, 6.4, 8.36], [1.65, 4.03, 0.94]], "Ta": [[2.82, 8.45, 6.12], [10.77, 8.95, 0.2], [1.24, 11.26, 1.68], [2.22, 2.51, 2.01], [2.92, 8.3, 0.44], [3.8, 2.1, 10.42], [7.41, 10.67, 0.27], [0.49, 10.23, 7.13], [9.02, 9.77, 5.81], [7.13, 0.33, 8.22], [8.31, 2.12, 5.53], [4.88, 4.58, 5.21], [1.0, 5.77, 0.62], [4.83, 10.37, 9.96], [7.37, 6.54, 5.02], [7.38, 2.49, 10.97], [5.79, 2.24, 2.84], [7.19, 4.65, 8.01], [5.53, 7.83, 7.27], [2.04, 5.3, 4.23], [10.26, 4.63, 10.33], [8.1, 7.83, 2.41]]}}, "density": {"method": "The volume that VASP's r²SCAN+rVV10 gave after the learned potential's quench.", "known_error": "It was 4% from the measured density (root mean square) in 45 oxide glasses and dense films.", "g_per_cm3": 6.94}, "thermal_conductivity": {"method": "Calculated by the harmonic theory of Allen and Feldman, in r²SCAN+rVV10 without spin, by our plane-wave PAW DFT code. That relaxed the cell's atoms again at its volume, to 0.003 eV/Å, and found its force constants by perturbation theory, at 500 eV and Γ. They were interpolated to 4×4×4 wavevectors, with the long-ranged forces of the Born charges. A mode's diffusivity sums its couplings to the others by the heat flux, and we gave that sum's delta function a Gaussian's standard deviation of 1 meV, which is four spacings of the lower half of the modes. The modes have Bose–Einstein statistics, and the structure is frozen at every temperature. Anharmonicity, the long free paths of sound waves, any electrons' heat and a film's interfaces are left out.", "known_error": "It usually reads low, and it failed its check on films. For about 55 bulk oxide glasses at room temperature, it gave a median 0.8 of the measured value, and 0.65 to 1.1 for eight in ten. About a quarter of those were measured as diffusivities, which we multiplied by our own heat capacities. For 19 oxide and nitride films the median was 0.8 too, but that range was 0.5 to 1.6, and it predicted the changes between one laboratory's films no better than assuming none. In–Zn and In–Ga–Zn oxides read 0.45 to 0.75, and no oxide of Hf or Zr could be checked. Other temperatures are nearly unchecked, and the cold values can be much lower still, as Si₃N₄'s was at 100 K.", "cautions": ["Some of these results are doubtful; see the notes after them."], "at_300_k_w_per_m_k": 0.545, "along_x_y_and_z_at_300_k_w_per_m_k": [0.536, 0.593, 0.508], "by_temperature_w_per_m_k": {"100 K": 0.312, "150 K": 0.399, "200 K": 0.463, "250 K": 0.511, "300 K": 0.545, "400 K": 0.591, "500 K": 0.617, "600 K": 0.633}, "notes_on_the_results": {"cautions": ["In this cell, some interpolated modes away from Γ are imaginary, and are left out."]}}, "dielectric_response": {"method": "Perturbation theory in r²SCAN+rVV10 by our DFT code, on a shifted 2×2×2 mesh, with the ions' part from the harmonic modes at Γ. One soft mode can dominate that part in a cell.", "known_error": "These weren't themselves checked against measurements. In 356 oxide cells both constants were a median 2% above those of a method in VASP, whose static constant erred by about 25% against measured oxides. That one was 1.6 to 1.8 times too high for five of nine films with much La or Zr, and only 0.4 to 0.6 of the four highest measured constants, those of Nb₂O₅, SrTa₂O₆, LaLuO₃ and a bismuth borate.", "electronic_dielectric_constant": 3.77, "static_dielectric_constant": 22.1, "mean_born_charges_e": {"Ba": 2.82, "O": -2.33, "Ta": 5.61}}, "run_times": ["r²SCAN+rVV10 relaxation, perturbation theory with a field and Allen–Feldman sums in our DFT code (97 atoms): 702 s on 16 vCPUs (AMD EPYC)."]}